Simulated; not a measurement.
{"formula": "MgTiCu2", "space_group": "P4/mmm", "property": "magnetic ground state among collinear orders", "method": {"name": "r²SCAN", "program": "dft", "known_error": "On metals with no moment on V to Ni or in an f shell in our tests, it told rightly whether a magnet has a net moment or is an antiferromagnet in 4 of 7, gave moments to 7 of 18 that have no magnetic order, and made weak magnets' moments several times too large. Its competing phases and elements may have used any of our builds. Put on one zero, their energies agreed within 0.13 meV per atom in nine of ten, but about one magnetic run in fifty ended in another state."}, "notes": ["The moments are spins alone, and a site's is that within a sphere whose radius is about 0.4 of its atom's shortest bond.", "r²SCAN can give a metal moments that are too large, or that the real one lacks, and can choose the wrong order."], "caution": "Some of these results are doubtful; see the notes after them.", "structure": {"cell": {"a": 3.07, "c": 6.305}, "sites": [["Mg", "1a", 0, 0, 0], ["Ti", "1b", 0, 0, 0.5], ["Cu", "2h", 0.5, 0.5, 0.2712]], "relaxed_in": "r²SCAN", "starting_structure": "a calculated one from the Alexandria database"}, "values": {"magnetic_order": "antiferromagnetic", "kind_of_order_is_decided_in_this_method": false, "net_moment_μB_per_formula_unit": 0.0, "site_moments_μB": {"Ti": [0.41, -0.41], "Cu": [0.04, -0.04]}, "list_of_orders": [{"order": "the ground state's order (spins opposed in none of the Ti–Ti pairs at 3.07 Å and half at 6.30 Å)", "energy_meV_per_magnetic_atom": -1.4}, {"order": "spins opposed in none of the Ti–Ti pairs at 3.07 Å and all at 6.30 Å", "energy_meV_per_magnetic_atom": -1.0}, {"order": "parallel spins", "energy_meV_per_magnetic_atom": 0}, {"order": "spins opposed in 1/4 of the Ti–Ti pairs at 3.07 Å and all at 6.30 Å", "energy_meV_per_magnetic_atom": 12.0}]}, "ground_state": {"method": "r²SCAN", "program": "dft", "energy_above_hull_meV_per_atom": 48}, "notes_on_the_results": {"notes": ["By their coarse meshes of k-points, the list's energies can be several meV off.", "The magnetic order is undecided, since the lowest states are too close to rank with confidence. One of them has a net moment of 0.6 μB per formula unit, and the values are for another. Spins are parallel out to 6.14 Å, and opposed in half of the Ti–Ti pairs at 6.30 Å and in none at 6.86 Å. The spins form (001) layers 6.3 Å apart, two up and two down.", "This is the lowest state found from nine collinear starts. The list's distances and energies, per Ti, are from rougher runs with fewer k-points, on the structure relaxed from parallel spins. With the full k-points, and relaxed only where that promised a gain, this state lies 1.1 meV per Ti below parallel spins. Relaxing this order promised next to no gain, so its structure is the one to which the parallel start relaxed. The list leaves out further states, from +33 up."]}}